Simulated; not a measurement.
{"material": "amorphous Ga₀.₇Zr₀.₃O₁.₆₅ on 4H-SiC", "family": "amorphous insulators on GaN and silicon carbide", "design": {"channel": "4H-SiC", "host": "Ga", "guest": "Zr", "share": 0.3, "nitrogen": 0}, "what": "one periodic stack of amorphous Ga₀.₇Zr₀.₃O₁.₆₅ and 4H-SiC(0001), with two interfaces", "formula": "Ga28Zr12C120H24O78Si120", "method": "Quenched from the melt with the learned potential PET-MAD, and partly relaxed in r²SCAN with the channel's inner planes held. The barriers use this stack's line-up, HSE06 edges for the channel, and dielectric-dependent PBE0 edges for the vibrating glass. The channel is two mirrored halves, whose backs are capped with hydrogen and face each other across a gap.", "check_against_measurements": {"summary": "Barriers for holes were compared with 18 photoemission values from three groups, mostly of simple oxides on GaN. A change of insulator within one group's values was 0.63 eV off, against 1.03 eV for predicting no change, but among the metal oxides alone it was hardly better than predicting no change. Barriers for electrons failed the same check (1.6 eV off, no better than no change), and oxynitrides, the interface's own dipole and the other properties are unchecked.", "properties": {"barrier for holes": {"bar": "missed, with an error in a change of 0.63 eV, where 0.5 was allowed and predicting no change gives 1.03", "least_change_taken_as_resolved": "0.65 eV"}}, "failed": {"barrier for electrons": "an error in a change of 1.63 eV, against a bar of 0.50 and 1.60 for predicting no change"}}, "known_limit": "Against 12 measured cases on GaN and SiC, ten of this method's conduction edges were within about 0.8 eV, as often high as low. MgO's was about 3 eV too low, and that of an oxide of Al and Ti 1.5 eV too high. So a change in the barrier for electrons between insulators was no better than predicting none.", "caveats": ["By our own rule, a cell is partly crystallised if its cations' strongest Bragg peak is over half a perfect crystal's. Glassy ones have 0.15 to 0.4 of it, and some lie between.", "The hybrid's gaps of these glasses can miss those of real films by about 2 eV either way. Silica's is 9.9 eV against a measured 8.9 (Afanas'ev and Stesmans, 2000), and MgO's barriers on GaN are 2.3 eV for holes and 0.1 for electrons, against a measured 1.2 and 2.8 (Supardan and colleagues, 2019)."], "quench_ps": 14.1, "partly_crystallised": false, "strongest_bragg_peak_of_the_cations": 0.224, "barriers_ev": {"electrons": -0.062, "holes": 2.231}, "r2scan_gap_at_one_k_point_ev": 2.352, "largest_force_left_ev_angstrom": 0.205, "structure_from_learned_potential": {"lattice_angstrom": [[9.228, 5.328, 0.0], [-9.228, 5.328, 0.0], [0.0, 0.0, 45.388]], "sites_fractional": [["Si", 0.0007, 0.501, 0.6037], ["Si", 0.1702, 0.8355, 0.6043], ["Si", 0.0023, 0.9999, 0.6029], ["Si", 0.1681, 0.3319, 0.6056], ["Si", 0.3318, 0.6664, 0.6035], ["Si", 0.3366, 0.1668, 0.6039], ["Si", 0.5016, 0.4995, 0.6043], ["Si", 0.6685, 0.8329, 0.603], ["Si", 0.5031, 0.999, 0.6027], ["Si", 0.6674, 0.3328, 0.6031], ["Si", 0.8357, 0.6667, 0.6047], ["Si", 0.8317, 0.1651, 0.6049], ["C", 0.1671, 0.6677, 0.5897], ["C", 0.3361, 0.0003, 0.5898], ["C", 0.1699, 0.1677, 0.5903], ["C", 0.3332, 0.4997, 0.5909], ["C", 0.5006, 0.8315, 0.5897], ["C", 0.5013, 0.3334, 0.5897], ["C", 0.6684, 0.6667, 0.5902], ["C", 0.8342, 0.0008, 0.5898], ["C", 0.6683, 0.1665, 0.5897], ["C", 0.8339, 0.4993, 0.5899], ["C", 0.0029, 0.8331, 0.5901], ["C", 0.0004, 0.3319, 0.5914], ["Si", 0.1666, 0.667, 0.5483], ["Si", 0.3335, 0.0001, 0.5483], ["Si", 0.1675, 0.1672, 0.5486], ["Si", 0.333, 0.4997, 0.5488], ["Si", 0.4999, 0.8328, 0.5481], ["Si", 0.5001, 0.3333, 0.5483], ["Si", 0.667, 0.6666, 0.5486], ["Si", 0.8333, 0.0003, 0.5484], ["Si", 0.6671, 0.1668, 0.5482], ["Si", 0.8333, 0.5, 0.5485], ["Si", 0.0005, 0.8331, 0.5486], ["Si", 1.0, 0.3328, 0.549], ["C", 0.1667, 0.5, 0.5346], ["C", 0.3333, 0.8333, 0.5346], ["C", 0.1667, 1.0, 0.5346], ["C", 0.3333, 0.3333, 0.5346], ["C", 0.5, 0.6667, 0.5346], ["C", 0.5, 0.1667, 0.5346], ["C", 0.6667, 0.5, 0.5346], ["C", 0.8333, 0.8333, 0.5346], ["C", 0.6667, 1.0, 0.5346], ["C", 0.8333, 0.3333, 0.5346], ["C", 0.0, 0.6667, 0.5346], ["C", 0.0, 0.1667, 0.5346], ["Si", 0.1667, 0.5, 0.4928], ["Si", 0.3333, 0.8333, 0.4928], ["Si", 0.1667, 1.0, 0.4928], ["Si", 0.3333, 0.3333, 0.4928], ["Si", 0.5, 0.6667, 0.4928], ["Si", 0.5, 0.1667, 0.4928], ["Si", 0.6667, 0.5, 0.4928], ["Si", 0.8333, 0.8333, 0.4928], ["Si", 0.6667, 1.0, 0.4928], ["Si", 0.8333, 0.3333, 0.4928], ["Si", 0.0, 0.6667, 0.4928], ["Si", 0.0, 0.1667, 0.4928], ["C", 0.1667, 0.6667, 0.4789], ["C", 0.3333, 0.0, 0.4789], ["C", 0.1667, 0.1667, 0.4789], ["C", 0.3333, 0.5, 0.4789], ["C", 0.5, 0.8333, 0.4789], ["C", 0.5, 0.3333, 0.4789], ["C", 0.6667, 0.6667, 0.4789], ["C", 0.8333, 0.0, 0.4789], ["C", 0.6667, 0.1667, 0.4789], ["C", 0.8333, 0.5, 0.4789], ["C", 0.0, 0.8333, 0.4789], ["C", 0.0, 0.3333, 0.4789], ["Si", 0.1667, 0.6667, 0.4373], ["Si", 0.3333, 0.0, 0.4373], ["Si", 0.1667, 0.1667, 0.4373], ["Si", 0.3333, 0.5, 0.4373], ["Si", 0.5, 0.8333, 0.4373], ["Si", 0.5, 0.3333, 0.4373], ["Si", 0.6667, 0.6667, 0.4373], ["Si", 0.8333, 0.0, 0.4373], ["Si", 0.6667, 0.1667, 0.4373], ["Si", 0.8333, 0.5, 0.4373], ["Si", 0.0, 0.8333, 0.4373], ["Si", 0.0, 0.3333, 0.4373], ["C", 1.0, 0.5, 0.4236], ["C", 0.1667, 0.8333, 0.4236], ["C", 0.0, 0.0, 0.4236], ["C", 0.1667, 0.3333, 0.4236], ["C", 0.3333, 0.6667, 0.4236], ["C", 0.3333, 0.1667, 0.4236], ["C", 0.5, 0.5, 0.4236], ["C", 0.6667, 0.8333, 0.4236], ["C", 0.5, 1.0, 0.4236], ["C", 0.6667, 0.3333, 0.4236], ["C", 0.8333, 0.6667, 0.4236], ["C", 0.8333, 0.1667, 0.4236], ["Si", 1.0, 0.5, 0.3819], ["Si", 0.1667, 0.8333, 0.3819], ["Si", 0.0, 0.0, 0.3819], ["Si", 0.1667, 0.3333, 0.3819], ["Si", 0.3333, 0.6667, 0.3819], ["Si", 0.3333, 0.1667, 0.3819], ["Si", 0.5, 0.5, 0.3819], ["Si", 0.6667, 0.8333, 0.3819], ["Si", 0.5, 1.0, 0.3819], ["Si", 0.6667, 0.3333, 0.3819], ["Si", 0.8333, 0.6667, 0.3819], ["Si", 0.8333, 0.1667, 0.3819], ["C", 0.1667, 0.6667, 0.368], ["C", 0.3333, 0.0, 0.368], ["C", 0.1667, 0.1667, 0.368], ["C", 0.3333, 0.5, 0.368], ["C", 0.5, 0.8333, 0.368], ["C", 0.5, 0.3333, 0.368], ["C", 0.6667, 0.6667, 0.368], ["C", 0.8333, 0.0, 0.368], ["C", 0.6667, 0.1667, 0.368], ["C", 0.8333, 0.5, 0.368], ["C", 0.0, 0.8333, 0.368], ["C", 0.0, 0.3333, 0.368], ["H", 0.1667, 0.6667, 0.3444], ["H", 0.3333, 0.0, 0.3444], ["H", 0.1667, 0.1667, 0.3444], ["H", 0.3333, 0.5, 0.3444], ["H", 0.5, 0.8333, 0.3444], ["H", 0.5, 0.3333, 0.3444], ["H", 0.6667, 0.6667, 0.3444], ["H", 0.8333, 0.0, 0.3444], ["H", 0.6667, 0.1667, 0.3444], ["H", 0.8333, 0.5, 0.3444], ["H", 0.0, 0.8333, 0.3444], ["H", 0.0, 0.3333, 0.3444], ["Si", 0.9993, 0.504, 0.0019], ["Si", 0.1666, 0.8326, 0.9983], ["Si", 0.0018, 0.0012, 0.0003], ["Si", 0.1616, 0.3293, 0.9995], ["Si", 0.3331, 0.6665, 0.9991], ["Si", 0.3355, 0.168, 0.0001], ["Si", 0.499, 0.502, 0.0002], ["Si", 0.6664, 0.8359, 0.0005], ["Si", 0.5012, 0.0022, 0.9992], ["Si", 0.6665, 0.3379, 0.9994], ["Si", 0.8332, 0.6689, 0.0009], ["Si", 0.8322, 0.1714, 0.0], ["C", 0.1687, 0.669, 0.0138], ["C", 0.3332, 0.9998, 0.0131], ["C", 0.1672, 0.1671, 0.0136], ["C", 0.3301, 0.4977, 0.013], ["C", 0.4995, 0.8343, 0.0135], ["C", 0.5, 0.3361, 0.0139], ["C", 0.6658, 0.6687, 0.0142], ["C", 0.8342, 0.0036, 0.0134], ["C", 0.6662, 0.1703, 0.0135], ["C", 0.8317, 0.5026, 0.0145], ["C", 0.0006, 0.8344, 0.0137], ["C", 0.9993, 0.3349, 0.0143], ["Si", 0.1676, 0.6677, 0.0553], ["Si", 0.3333, 0.9996, 0.0549], ["Si", 0.1668, 0.1669, 0.0553], ["Si", 0.3325, 0.4994, 0.0551], ["Si", 0.4997, 0.8335, 0.0552], ["Si", 0.5001, 0.3338, 0.0554], ["Si", 0.6664, 0.6669, 0.0556], ["Si", 0.8334, 0.0007, 0.0553], ["Si", 0.6665, 0.1674, 0.0552], ["Si", 0.8326, 0.5003, 0.0557], ["Si", 0.0004, 0.8335, 0.0553], ["Si", 0.9999, 0.3334, 0.0556], ["C", 0.1667, 0.5, 0.0692], ["C", 0.3333, 0.8333, 0.0692], ["C", 0.1667, 1.0, 0.0692], ["C", 0.3333, 0.3333, 0.0692], ["C", 0.5, 0.6667, 0.0692], ["C", 0.5, 0.1667, 0.0692], ["C", 0.6667, 0.5, 0.0692], ["C", 0.8333, 0.8333, 0.0692], ["C", 0.6667, 1.0, 0.0692], ["C", 0.8333, 0.3333, 0.0692], ["C", 0.0, 0.6667, 0.0692], ["C", 0.0, 0.1667, 0.0692], ["Si", 0.1667, 0.5, 0.1109], ["Si", 0.3333, 0.8333, 0.1109], ["Si", 0.1667, 1.0, 0.1109], ["Si", 0.3333, 0.3333, 0.1109], ["Si", 0.5, 0.6667, 0.1109], ["Si", 0.5, 0.1667, 0.1109], ["Si", 0.6667, 0.5, 0.1109], ["Si", 0.8333, 0.8333, 0.1109], ["Si", 0.6667, 1.0, 0.1109], ["Si", 0.8333, 0.3333, 0.1109], ["Si", 0.0, 0.6667, 0.1109], ["Si", 0.0, 0.1667, 0.1109], ["C", 0.1667, 0.6667, 0.1248], ["C", 0.3333, 0.0, 0.1248], ["C", 0.1667, 0.1667, 0.1248], ["C", 0.3333, 0.5, 0.1248], ["C", 0.5, 0.8333, 0.1248], ["C", 0.5, 0.3333, 0.1248], ["C", 0.6667, 0.6667, 0.1248], ["C", 0.8333, 0.0, 0.1248], ["C", 0.6667, 0.1667, 0.1248], ["C", 0.8333, 0.5, 0.1248], ["C", 0.0, 0.8333, 0.1248], ["C", 0.0, 0.3333, 0.1248], ["Si", 0.1667, 0.6667, 0.1664], ["Si", 0.3333, 0.0, 0.1664], ["Si", 0.1667, 0.1667, 0.1664], ["Si", 0.3333, 0.5, 0.1664], ["Si", 0.5, 0.8333, 0.1664], ["Si", 0.5, 0.3333, 0.1664], ["Si", 0.6667, 0.6667, 0.1664], ["Si", 0.8333, 0.0, 0.1664], ["Si", 0.6667, 0.1667, 0.1664], ["Si", 0.8333, 0.5, 0.1664], ["Si", 0.0, 0.8333, 0.1664], ["Si", 0.0, 0.3333, 0.1664], ["C", 1.0, 0.5, 0.1802], ["C", 0.1667, 0.8333, 0.1802], ["C", 0.0, 0.0, 0.1802], ["C", 0.1667, 0.3333, 0.1802], ["C", 0.3333, 0.6667, 0.1802], ["C", 0.3333, 0.1667, 0.1802], ["C", 0.5, 0.5, 0.1802], ["C", 0.6667, 0.8333, 0.1802], ["C", 0.5, 1.0, 0.1802], ["C", 0.6667, 0.3333, 0.1802], ["C", 0.8333, 0.6667, 0.1802], ["C", 0.8333, 0.1667, 0.1802], ["Si", 1.0, 0.5, 0.2219], ["Si", 0.1667, 0.8333, 0.2219], ["Si", 0.0, 0.0, 0.2219], ["Si", 0.1667, 0.3333, 0.2219], ["Si", 0.3333, 0.6667, 0.2219], ["Si", 0.3333, 0.1667, 0.2219], ["Si", 0.5, 0.5, 0.2219], ["Si", 0.6667, 0.8333, 0.2219], ["Si", 0.5, 1.0, 0.2219], ["Si", 0.6667, 0.3333, 0.2219], ["Si", 0.8333, 0.6667, 0.2219], ["Si", 0.8333, 0.1667, 0.2219], ["C", 0.1667, 0.6667, 0.2358], ["C", 0.3333, 0.0, 0.2358], ["C", 0.1667, 0.1667, 0.2358], ["C", 0.3333, 0.5, 0.2358], ["C", 0.5, 0.8333, 0.2358], ["C", 0.5, 0.3333, 0.2358], ["C", 0.6667, 0.6667, 0.2358], ["C", 0.8333, 0.0, 0.2358], ["C", 0.6667, 0.1667, 0.2358], ["C", 0.8333, 0.5, 0.2358], ["C", 0.0, 0.8333, 0.2358], ["C", 0.0, 0.3333, 0.2358], ["H", 0.1667, 0.6667, 0.2594], ["H", 0.3333, 0.0, 0.2594], ["H", 0.1667, 0.1667, 0.2594], ["H", 0.3333, 0.5, 0.2594], ["H", 0.5, 0.8333, 0.2594], ["H", 0.5, 0.3333, 0.2594], ["H", 0.6667, 0.6667, 0.2594], ["H", 0.8333, 0.0, 0.2594], ["H", 0.6667, 0.1667, 0.2594], ["H", 0.8333, 0.5, 0.2594], ["H", 0.0, 0.8333, 0.2594], ["H", 0.0, 0.3333, 0.2594], ["O", 0.8341, 0.3016, 0.695], ["Ga", 0.3646, 0.018, 0.6598], ["Ga", 0.3344, 0.7468, 0.7677], ["Zr", 0.145, 0.9973, 0.877], ["Ga", 0.0063, 0.5906, 0.7919], ["O", 0.5081, 0.996, 0.6393], ["O", 0.8344, 0.1056, 0.7423], ["O", 0.5331, 0.8347, 0.9133], ["O", 0.7175, 0.6219, 0.7915], ["O", 0.4838, 0.3939, 0.8296], ["O", 0.1705, 0.3266, 0.6417], ["Ga", 0.6915, 0.4719, 0.7654], ["O", 0.6642, 0.3515, 0.9634], ["O", 0.6736, 0.482, 0.6917], ["Zr", 0.1991, 0.336, 0.6848], ["Ga", 0.8382, 0.8426, 0.9428], ["Ga", 0.4735, 0.273, 0.7227], ["O", 0.5183, 0.1677, 0.6853], ["O", 0.1397, 0.1276, 0.8429], ["Zr", 0.5851, 0.3662, 0.8677], ["O", 0.2417, 0.9073, 0.8515], ["O", 0.6727, 0.8403, 0.964], ["O", 0.502, 0.4923, 0.6397], ["O", 0.088, 0.5898, 0.9117], ["O", 0.3142, 0.0889, 0.7283], ["Ga", 0.2388, 0.5125, 0.8243], ["O", 0.3822, 0.3316, 0.6921], ["O", 0.3422, 0.6595, 0.9634], ["O", 0.0208, 0.2993, 0.9117], ["O", 0.5265, 0.4508, 0.7459], ["O", 0.6985, 0.8359, 0.8184], ["Zr", 0.9163, 0.0262, 0.8293], ["O", 0.5521, 0.96, 0.8565], ["Ga", 0.2999, 0.2413, 0.8169], ["O", 0.3938, 0.8634, 0.8011], ["O", 0.1816, 0.5865, 0.7929], ["O", 0.5091, 0.5144, 0.9635], ["O", 0.3097, 0.1018, 0.7969], ["O", 0.1915, 0.8455, 0.6407], ["O", 0.8571, 0.0044, 0.9205], ["Ga", 0.9946, 0.3653, 0.9466], ["O", 0.0958, 0.4607, 0.8523], ["Zr", 0.8589, 0.9911, 0.6684], ["Ga", 0.2482, 0.9196, 0.8103], ["Ga", 0.1273, 0.7632, 0.9254], ["O", 0.0234, 0.1345, 0.6964], ["O", 0.6394, 0.2922, 0.7485], ["O", 0.8349, 0.1849, 0.9633], ["Zr", 0.8385, 0.3073, 0.7368], ["O", 0.065, 0.779, 0.7984], ["O", 0.8256, 0.6716, 0.9642], ["Zr", 0.5004, 0.8001, 0.669], ["Zr", 0.4145, 0.1578, 0.9253], ["O", 0.33, 0.6761, 0.6401], ["O", 0.2234, 0.3573, 0.802], ["O", 0.6681, 0.9799, 0.6904], ["Ga", 0.5241, 0.8437, 0.8263], ["O", 0.2075, 0.7781, 0.7433], ["O", 0.4975, 0.6697, 0.6978], ["O", 0.7553, 0.3527, 0.8642], ["O", 0.6617, 0.3246, 0.6395], ["Ga", 0.663, 0.5056, 0.9437], ["Zr", 0.1393, 0.6473, 0.6698], ["Ga", 0.5987, 0.6103, 0.825], ["Ga", 0.663, 0.9424, 0.731], ["O", 0.6884, 0.5966, 0.86], ["O", 0.2828, 0.9375, 0.9075], ["O", 0.5723, 0.1149, 0.909], ["O", 0.6719, 0.7898, 0.7489], ["O", 0.0113, 0.515, 0.6395], ["O", 0.8434, 0.6671, 0.6396], ["O", 0.9456, 0.008, 0.7855], ["Ga", 0.4228, 0.9888, 0.8752], ["O", 0.9986, 0.6816, 0.6951], ["O", 0.8723, 0.173, 0.8362], ["O", 0.6664, 0.8395, 0.6396], ["O", 0.8622, 0.4225, 0.8056], ["O", 0.4347, 0.6376, 0.8299], ["O", 0.8145, 0.1536, 0.6415], ["Ga", 0.146, 0.4794, 0.8923], ["O", 0.5549, 0.3795, 0.9124], ["O", 0.197, 0.2765, 0.7405], ["O", 0.3491, 0.1648, 0.6402], ["O", 0.922, 0.9002, 0.8629], ["Ga", 0.5333, 0.3716, 0.6639], ["O", 0.9915, 0.5058, 0.9663], ["Ga", 0.3551, 0.9467, 0.7243], ["O", 0.9663, 0.863, 0.7444], ["Ga", 0.8886, 0.3495, 0.8398], ["O", 0.6939, 0.6797, 0.9187], ["O", 0.4035, 0.164, 0.8744], ["O", 0.1634, 0.8282, 0.963], ["Ga", 0.8156, 0.7367, 0.8851], ["O", 0.001, 0.9961, 0.9639], ["Ga", 0.698, 0.206, 0.6666], ["Zr", 0.6618, 0.0192, 0.9319], ["O", 0.0337, 0.4001, 0.7506], ["O", 0.517, 0.0109, 0.9635], ["O", 0.3297, 0.524, 0.901], ["Ga", 0.8182, 0.811, 0.7752], ["O", 0.9879, 0.8096, 0.9085], ["O", 0.8239, 0.8231, 0.6901], ["O", 0.3396, 0.8593, 0.6864], ["O", 0.1332, 0.3106, 0.9631], ["Ga", 0.2026, 0.423, 0.7644], ["Ga", 0.8169, 0.6543, 0.679], ["Ga", 0.0517, 0.1486, 0.9318], ["O", 0.1974, 0.1371, 0.912], ["Ga", 0.0196, 0.7301, 0.7348], ["O", 0.9956, 0.0008, 0.6383], ["Ga", 0.5216, 0.6119, 0.7338], ["Zr", 0.0254, 0.0854, 0.7412], ["O", 0.8922, 0.5565, 0.7541], ["Zr", 0.4636, 0.6454, 0.9311], ["O", 0.1831, 0.5116, 0.6912], ["O", 0.3681, 0.5986, 0.7559], ["O", 0.3429, 0.1727, 0.9645], ["O", 0.4874, 0.9116, 0.7435]]}, "structure_after_r2scan": {"lattice_angstrom": [[9.228, 5.328, 0.0], [-9.228, 5.328, 0.0], [0.0, 0.0, 45.388]], "sites_fractional": [["Si", 0.9993, 0.5011, 0.6032], ["Si", 0.169, 0.8365, 0.604], ["Si", 0.9996, 0.0007, 0.6034], ["Si", 0.167, 0.3334, 0.6049], ["Si", 0.3308, 0.6668, 0.6028], ["Si", 0.3344, 0.1669, 0.6046], ["Si", 0.5004, 0.4988, 0.6046], ["Si", 0.6684, 0.8335, 0.603], ["Si", 0.5028, 0.0024, 0.6031], ["Si", 0.6668, 0.3355, 0.6039], ["Si", 0.8348, 0.6687, 0.6058], ["Si", 0.8316, 0.1666, 0.6039], ["C", 0.166, 0.6685, 0.5896], ["C", 0.3354, 0.0015, 0.5901], ["C", 0.1682, 0.1677, 0.5907], ["C", 0.3333, 0.5005, 0.5907], ["C", 0.5006, 0.8341, 0.5901], ["C", 0.4998, 0.333, 0.5902], ["C", 0.6675, 0.6667, 0.5907], ["C", 0.8331, 0.0013, 0.5896], ["C", 0.6675, 0.1689, 0.59], ["C", 0.8327, 0.5014, 0.5904], ["C", 0.0012, 0.8343, 0.5906], ["C", 0.9998, 0.333, 0.5908], ["Si", 0.1663, 0.6671, 0.5482], ["Si", 0.3336, 0.0003, 0.5484], ["Si", 0.1673, 0.167, 0.5487], ["Si", 0.3332, 0.4997, 0.5487], ["Si", 0.5001, 0.8334, 0.5483], ["Si", 0.4998, 0.3331, 0.5486], ["Si", 0.667, 0.6664, 0.5488], ["Si", 0.8332, 0.0003, 0.5482], ["Si", 0.6668, 0.1672, 0.5483], ["Si", 0.8329, 0.5004, 0.5487], ["Si", 0.0, 0.8331, 0.5488], ["Si", 0.9999, 0.3329, 0.5487], ["C", 0.1667, 0.5, 0.5346], ["C", 0.3333, 0.8333, 0.5346], ["C", 0.1667, 1.0, 0.5346], ["C", 0.3333, 0.3333, 0.5346], ["C", 0.5, 0.6667, 0.5346], ["C", 0.5, 0.1667, 0.5346], ["C", 0.6667, 0.5, 0.5346], ["C", 0.8333, 0.8333, 0.5346], ["C", 0.6667, 1.0, 0.5346], ["C", 0.8333, 0.3333, 0.5346], ["C", 0.0, 0.6667, 0.5346], ["C", 0.0, 0.1667, 0.5346], ["Si", 0.1667, 0.5, 0.4928], ["Si", 0.3333, 0.8333, 0.4928], ["Si", 0.1667, 1.0, 0.4928], ["Si", 0.3333, 0.3333, 0.4928], ["Si", 0.5, 0.6667, 0.4928], ["Si", 0.5, 0.1667, 0.4928], ["Si", 0.6667, 0.5, 0.4928], ["Si", 0.8333, 0.8333, 0.4928], ["Si", 0.6667, 1.0, 0.4928], ["Si", 0.8333, 0.3333, 0.4928], ["Si", 0.0, 0.6667, 0.4928], ["Si", 0.0, 0.1667, 0.4928], ["C", 0.1667, 0.6667, 0.4789], ["C", 0.3333, 0.0, 0.4789], ["C", 0.1667, 0.1667, 0.4789], ["C", 0.3333, 0.5, 0.4789], ["C", 0.5, 0.8333, 0.4789], ["C", 0.5, 0.3333, 0.4789], ["C", 0.6667, 0.6667, 0.4789], ["C", 0.8333, 0.0, 0.4789], ["C", 0.6667, 0.1667, 0.4789], ["C", 0.8333, 0.5, 0.4789], ["C", 0.0, 0.8333, 0.4789], ["C", 0.0, 0.3333, 0.4789], ["Si", 0.1667, 0.6667, 0.4373], ["Si", 0.3333, 0.0, 0.4373], ["Si", 0.1667, 0.1667, 0.4373], ["Si", 0.3333, 0.5, 0.4373], ["Si", 0.5, 0.8333, 0.4373], ["Si", 0.5, 0.3333, 0.4373], ["Si", 0.6667, 0.6667, 0.4373], ["Si", 0.8333, 0.0, 0.4373], ["Si", 0.6667, 0.1667, 0.4373], ["Si", 0.8333, 0.5, 0.4373], ["Si", 0.0, 0.8333, 0.4373], ["Si", 0.0, 0.3333, 0.4373], ["C", 1.0, 0.5, 0.4236], ["C", 0.1667, 0.8333, 0.4236], ["C", 0.0, 0.0, 0.4236], ["C", 0.1667, 0.3333, 0.4236], ["C", 0.3333, 0.6667, 0.4236], ["C", 0.3333, 0.1667, 0.4236], ["C", 0.5, 0.5, 0.4236], ["C", 0.6667, 0.8333, 0.4236], ["C", 0.5, 1.0, 0.4236], ["C", 0.6667, 0.3333, 0.4236], ["C", 0.8333, 0.6667, 0.4236], ["C", 0.8333, 0.1667, 0.4236], ["Si", 1.0, 0.5, 0.3819], ["Si", 0.1667, 0.8333, 0.3819], ["Si", 0.0, 0.0, 0.3819], ["Si", 0.1667, 0.3333, 0.3819], ["Si", 0.3333, 0.6667, 0.3819], ["Si", 0.3333, 0.1667, 0.3819], ["Si", 0.5, 0.5, 0.3819], ["Si", 0.6667, 0.8333, 0.3819], ["Si", 0.5, 1.0, 0.3819], ["Si", 0.6667, 0.3333, 0.3819], ["Si", 0.8333, 0.6667, 0.3819], ["Si", 0.8333, 0.1667, 0.3819], ["C", 0.1667, 0.6667, 0.368], ["C", 0.3333, 0.0, 0.368], ["C", 0.1667, 0.1667, 0.368], ["C", 0.3333, 0.5, 0.368], ["C", 0.5, 0.8333, 0.368], ["C", 0.5, 0.3333, 0.368], ["C", 0.6667, 0.6667, 0.368], ["C", 0.8333, 0.0, 0.368], ["C", 0.6667, 0.1667, 0.368], ["C", 0.8333, 0.5, 0.368], ["C", 0.0, 0.8333, 0.368], ["C", 0.0, 0.3333, 0.368], ["H", 0.1667, 0.6667, 0.3444], ["H", 0.3333, 0.0, 0.3444], ["H", 0.1667, 0.1667, 0.3444], ["H", 0.3333, 0.5, 0.3444], ["H", 0.5, 0.8333, 0.3444], ["H", 0.5, 0.3333, 0.3444], ["H", 0.6667, 0.6667, 0.3444], ["H", 0.8333, 0.0, 0.3444], ["H", 0.6667, 0.1667, 0.3444], ["H", 0.8333, 0.5, 0.3444], ["H", 0.0, 0.8333, 0.3444], ["H", 0.0, 0.3333, 0.3444], ["Si", 0.9977, 0.4996, 0.0013], ["Si", 0.1649, 0.8278, 0.9984], ["Si", 0.0004, 0.9975, 0.0001], ["Si", 0.163, 0.329, 0.9996], ["Si", 0.3317, 0.6629, 0.9991], ["Si", 0.3344, 0.1649, 0.9996], ["Si", 0.4983, 0.498, 0.0006], ["Si", 0.6644, 0.8317, 0.0009], ["Si", 0.4993, 0.0007, 0.9984], ["Si", 0.6675, 0.3349, 0.9999], ["Si", 0.832, 0.6647, 0.0012], ["Si", 0.8329, 0.168, 0.999], ["C", 0.167, 0.6649, 0.0136], ["C", 0.3318, 0.9968, 0.0128], ["C", 0.1666, 0.1645, 0.0131], ["C", 0.3312, 0.4966, 0.0133], ["C", 0.498, 0.8329, 0.0129], ["C", 0.4994, 0.3325, 0.0138], ["C", 0.6648, 0.6656, 0.0143], ["C", 0.8332, 0.0002, 0.0131], ["C", 0.666, 0.1664, 0.0129], ["C", 0.8323, 0.5, 0.0147], ["C", 0.0, 0.8315, 0.0135], ["C", 0.9984, 0.3318, 0.0139], ["Si", 0.1671, 0.6667, 0.0552], ["Si", 0.333, 0.999, 0.0548], ["Si", 0.1667, 0.1662, 0.0551], ["Si", 0.3326, 0.4991, 0.0552], ["Si", 0.4993, 0.8334, 0.055], ["Si", 0.4998, 0.3331, 0.0553], ["Si", 0.6662, 0.6664, 0.0557], ["Si", 0.8333, 0.0004, 0.0552], ["Si", 0.6665, 0.1666, 0.0549], ["Si", 0.833, 0.5, 0.0558], ["Si", 0.0003, 0.8329, 0.0553], ["Si", 0.9995, 0.3328, 0.0554], ["C", 0.1667, 0.5, 0.0692], ["C", 0.3333, 0.8333, 0.0692], ["C", 0.1667, 1.0, 0.0692], ["C", 0.3333, 0.3333, 0.0692], ["C", 0.5, 0.6667, 0.0692], ["C", 0.5, 0.1667, 0.0692], ["C", 0.6667, 0.5, 0.0692], ["C", 0.8333, 0.8333, 0.0692], ["C", 0.6667, 1.0, 0.0692], ["C", 0.8333, 0.3333, 0.0692], ["C", 0.0, 0.6667, 0.0692], ["C", 0.0, 0.1667, 0.0692], ["Si", 0.1667, 0.5, 0.1109], ["Si", 0.3333, 0.8333, 0.1109], ["Si", 0.1667, 1.0, 0.1109], ["Si", 0.3333, 0.3333, 0.1109], ["Si", 0.5, 0.6667, 0.1109], ["Si", 0.5, 0.1667, 0.1109], ["Si", 0.6667, 0.5, 0.1109], ["Si", 0.8333, 0.8333, 0.1109], ["Si", 0.6667, 1.0, 0.1109], ["Si", 0.8333, 0.3333, 0.1109], ["Si", 0.0, 0.6667, 0.1109], ["Si", 0.0, 0.1667, 0.1109], ["C", 0.1667, 0.6667, 0.1248], ["C", 0.3333, 0.0, 0.1248], ["C", 0.1667, 0.1667, 0.1248], ["C", 0.3333, 0.5, 0.1248], ["C", 0.5, 0.8333, 0.1248], ["C", 0.5, 0.3333, 0.1248], ["C", 0.6667, 0.6667, 0.1248], ["C", 0.8333, 0.0, 0.1248], ["C", 0.6667, 0.1667, 0.1248], ["C", 0.8333, 0.5, 0.1248], ["C", 0.0, 0.8333, 0.1248], ["C", 0.0, 0.3333, 0.1248], ["Si", 0.1667, 0.6667, 0.1664], ["Si", 0.3333, 0.0, 0.1664], ["Si", 0.1667, 0.1667, 0.1664], ["Si", 0.3333, 0.5, 0.1664], ["Si", 0.5, 0.8333, 0.1664], ["Si", 0.5, 0.3333, 0.1664], ["Si", 0.6667, 0.6667, 0.1664], ["Si", 0.8333, 0.0, 0.1664], ["Si", 0.6667, 0.1667, 0.1664], ["Si", 0.8333, 0.5, 0.1664], ["Si", 0.0, 0.8333, 0.1664], ["Si", 0.0, 0.3333, 0.1664], ["C", 1.0, 0.5, 0.1802], ["C", 0.1667, 0.8333, 0.1802], ["C", 0.0, 0.0, 0.1802], ["C", 0.1667, 0.3333, 0.1802], ["C", 0.3333, 0.6667, 0.1802], ["C", 0.3333, 0.1667, 0.1802], ["C", 0.5, 0.5, 0.1802], ["C", 0.6667, 0.8333, 0.1802], ["C", 0.5, 1.0, 0.1802], ["C", 0.6667, 0.3333, 0.1802], ["C", 0.8333, 0.6667, 0.1802], ["C", 0.8333, 0.1667, 0.1802], ["Si", 1.0, 0.5, 0.2219], ["Si", 0.1667, 0.8333, 0.2219], ["Si", 0.0, 0.0, 0.2219], ["Si", 0.1667, 0.3333, 0.2219], ["Si", 0.3333, 0.6667, 0.2219], ["Si", 0.3333, 0.1667, 0.2219], ["Si", 0.5, 0.5, 0.2219], ["Si", 0.6667, 0.8333, 0.2219], ["Si", 0.5, 1.0, 0.2219], ["Si", 0.6667, 0.3333, 0.2219], ["Si", 0.8333, 0.6667, 0.2219], ["Si", 0.8333, 0.1667, 0.2219], ["C", 0.1667, 0.6667, 0.2358], ["C", 0.3333, 0.0, 0.2358], ["C", 0.1667, 0.1667, 0.2358], ["C", 0.3333, 0.5, 0.2358], ["C", 0.5, 0.8333, 0.2358], ["C", 0.5, 0.3333, 0.2358], ["C", 0.6667, 0.6667, 0.2358], ["C", 0.8333, 0.0, 0.2358], ["C", 0.6667, 0.1667, 0.2358], ["C", 0.8333, 0.5, 0.2358], ["C", 0.0, 0.8333, 0.2358], ["C", 0.0, 0.3333, 0.2358], ["H", 0.1667, 0.6667, 0.2594], ["H", 0.3333, 0.0, 0.2594], ["H", 0.1667, 0.1667, 0.2594], ["H", 0.3333, 0.5, 0.2594], ["H", 0.5, 0.8333, 0.2594], ["H", 0.5, 0.3333, 0.2594], ["H", 0.6667, 0.6667, 0.2594], ["H", 0.8333, 0.0, 0.2594], ["H", 0.6667, 0.1667, 0.2594], ["H", 0.8333, 0.5, 0.2594], ["H", 0.0, 0.8333, 0.2594], ["H", 0.0, 0.3333, 0.2594], ["O", 0.8219, 0.279, 0.6948], ["Ga", 0.3568, 0.0157, 0.6613], ["Ga", 0.3278, 0.6613, 0.764], ["Zr", 0.1396, 0.9285, 0.8768], ["Ga", 0.0085, 0.5185, 0.7915], ["O", 0.51, 0.0077, 0.6404], ["O", 0.8025, 0.0271, 0.739], ["O", 0.5286, 0.8183, 0.9139], ["O", 0.7057, 0.5469, 0.7935], ["O", 0.4816, 0.3186, 0.8324], ["O", 0.1659, 0.3304, 0.641], ["Ga", 0.6911, 0.4066, 0.7669], ["O", 0.6706, 0.3455, 0.9641], ["O", 0.6587, 0.5206, 0.694], ["Zr", 0.1877, 0.345, 0.6839], ["Ga", 0.8197, 0.8166, 0.9443], ["Ga", 0.4811, 0.2054, 0.7276], ["O", 0.5157, 0.1899, 0.6856], ["O", 0.135, 0.0531, 0.841], ["Zr", 0.5816, 0.2938, 0.8711], ["O", 0.2385, 0.8369, 0.8528], ["O", 0.6646, 0.8289, 0.9641], ["O", 0.4989, 0.4895, 0.6402], ["O", 0.0983, 0.5346, 0.9153], ["O", 0.316, 0.0331, 0.7271], ["Ga", 0.2391, 0.4426, 0.8227], ["O", 0.3782, 0.3664, 0.6947], ["O", 0.3368, 0.6524, 0.9632], ["O", 0.0255, 0.2611, 0.9117], ["O", 0.5297, 0.3822, 0.7449], ["O", 0.6914, 0.7649, 0.8175], ["Zr", 0.9157, 0.9643, 0.8285], ["O", 0.5403, 0.8964, 0.8545], ["Ga", 0.3022, 0.1668, 0.817], ["O", 0.3838, 0.7729, 0.7998], ["O", 0.1774, 0.501, 0.7894], ["O", 0.5044, 0.5037, 0.9637], ["O", 0.3263, 0.03, 0.7993], ["O", 0.188, 0.846, 0.6406], ["O", 0.8457, 0.9688, 0.919], ["Ga", 0.0163, 0.3669, 0.9447], ["O", 0.0997, 0.4061, 0.8513], ["Zr", 0.8611, 0.0135, 0.669], ["Ga", 0.2537, 0.8437, 0.8113], ["Ga", 0.1212, 0.7097, 0.929], ["O", 0.0223, 0.1466, 0.6958], ["O", 0.641, 0.2225, 0.7513], ["O", 0.8367, 0.1743, 0.962], ["Zr", 0.8351, 0.2395, 0.7357], ["O", 0.071, 0.7044, 0.7997], ["O", 0.8206, 0.6616, 0.9646], ["Zr", 0.4987, 0.7972, 0.6672], ["Zr", 0.3955, 0.0996, 0.9276], ["O", 0.3268, 0.6763, 0.6392], ["O", 0.2339, 0.2902, 0.8021], ["O", 0.6574, 0.9756, 0.6885], ["Ga", 0.5177, 0.7711, 0.8262], ["O", 0.1934, 0.7078, 0.7428], ["O", 0.52, 0.6877, 0.6987], ["O", 0.7645, 0.3012, 0.8656], ["O", 0.6619, 0.3303, 0.6407], ["Ga", 0.6411, 0.4729, 0.9428], ["Zr", 0.1321, 0.6504, 0.6682], ["Ga", 0.5891, 0.5286, 0.8273], ["Ga", 0.6358, 0.8528, 0.7265], ["O", 0.6831, 0.5271, 0.8624], ["O", 0.2811, 0.8785, 0.9092], ["O", 0.5743, 0.0885, 0.9065], ["O", 0.6466, 0.7065, 0.7477], ["O", 0.0061, 0.5114, 0.6389], ["O", 0.8421, 0.6732, 0.6412], ["O", 0.913, 0.9405, 0.7843], ["Ga", 0.4194, 0.9262, 0.8768], ["O", 0.9886, 0.669, 0.6956], ["O", 0.8765, 0.1122, 0.8382], ["O", 0.6689, 0.84, 0.6397], ["O", 0.8645, 0.3496, 0.8049], ["O", 0.4319, 0.5656, 0.8312], ["O", 0.8153, 0.1563, 0.6406], ["Ga", 0.1533, 0.4317, 0.8906], ["O", 0.5371, 0.3271, 0.9137], ["O", 0.163, 0.1575, 0.7486], ["O", 0.3426, 0.1617, 0.6412], ["O", 0.9148, 0.839, 0.8631], ["Ga", 0.5265, 0.3748, 0.6671], ["O", 0.9903, 0.4972, 0.9655], ["Ga", 0.3398, 0.8802, 0.727], ["O", 0.9369, 0.7826, 0.7482], ["Ga", 0.8874, 0.2864, 0.8406], ["O", 0.6854, 0.6471, 0.9184], ["O", 0.3879, 0.0978, 0.8752], ["O", 0.1632, 0.8188, 0.9627], ["Ga", 0.81, 0.6772, 0.8858], ["O", 0.9932, 0.9836, 0.9635], ["Ga", 0.6894, 0.1998, 0.6651], ["Zr", 0.6671, 0.006, 0.9319], ["O", 0.0362, 0.3224, 0.7449], ["O", 0.5087, 0.0095, 0.9617], ["O", 0.3396, 0.4983, 0.9007], ["Ga", 0.7761, 0.7385, 0.7776], ["O", 0.9893, 0.7392, 0.9053], ["O", 0.8524, 0.8553, 0.6956], ["O", 0.337, 0.8521, 0.6853], ["O", 0.1441, 0.3159, 0.9634], ["Ga", 0.1981, 0.3349, 0.7629], ["Ga", 0.8243, 0.6787, 0.6809], ["Ga", 0.0436, 0.1097, 0.9293], ["O", 0.1805, 0.0731, 0.9117], ["Ga", 0.0047, 0.6656, 0.737], ["O", 0.9876, 0.0026, 0.6389], ["Ga", 0.5148, 0.53, 0.7229], ["Zr", 0.9812, 0.9955, 0.7385], ["O", 0.8889, 0.484, 0.7542], ["Zr", 0.4563, 0.6285, 0.9318], ["O", 0.1851, 0.5263, 0.6903], ["O", 0.3519, 0.5101, 0.7478], ["O", 0.3417, 0.1639, 0.9638], ["O", 0.4715, 0.8393, 0.7433]]}, "definitions": "The barrier for holes is the channel's valence edge less the insulator's, and that for electrons is the insulator's conduction edge less the channel's. By our own rule, the glass's valence edge passes over one filled level for every 20 anions, which in oxides usually puts it 0.2 to 0.7 eV under the highest, and with nitrogen can put it further. Its conduction edge passes over up to as many empty levels that are spread over fewer than ten atoms.", "run_times": ["r²SCAN and HSE06 on the channel's crystal (8 atoms): 8 s on 16 vCPUs (Intel Xeon).", "melt, quench and vibrations of the glass with PET-MAD, 6 runs (114 atoms): 2,698 to 2,878 s each on 4 vCPUs (AMD EPYC).", "r²SCAN relaxation of the glass in the DFT code, 6 runs (114 atoms): 90 to 799 s each on 16 vCPUs (AMD EPYC, Intel Xeon).", "levels of the glass in the DFT code, once with HSE06 and twice with dielectric-dependent PBE0, 6 runs (114 atoms): 331 to 737 s each on 16 vCPUs (AMD EPYC, Intel Xeon).", "melt and quench of the insulator on the channel with PET-MAD, 10 runs (286 atoms): 660 to 1,537 s each on 16 vCPUs (AMD EPYC, Intel Xeon).", "r²SCAN relaxation of the stack in the DFT code, 10 runs (382 atoms): 188 to 759 s each on 16 vCPUs (AMD EPYC, Intel Xeon)."]}